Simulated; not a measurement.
{"formula": "AcMgON", "space_group": "Pca2_1", "property": "electric field gradients and quadrupole couplings", "method": {"name": "r²SCAN", "program": "dft", "known_error": "In our tests on 74 crystals, 83 quadrupole couplings of various elements lay typically 10% from the measured ones, and within 25% four times in five, though small ones can be far off."}, "notes": ["The gradients are for atoms at rest. Vzz is the tensor's principal value of largest size. A coupling is the size of eQVzz/h, for the isotope's tabulated quadrupole moment Q (Stone, IAEA, INDC(NDS)-0833, 2021).", "We haven't compared a gradient at Ac with measurement, so the known error doesn't cover it.", "The values leave out spin–orbit coupling.", "The remaining notes are on the crystal's structure and ground state.", "The gap in r²SCAN is typically 20 to 30% too narrow, by our tests.", "With spin–orbit coupling a gap in r²SCAN is usually too narrow, so it needn't be nearer the real one than the gap without."], "caution": "Some of these results are doubtful; see the notes after them.", "structure": {"cell": {"a": 5.824, "b": 8.218, "c": 5.557}, "sites": [["Mg", "4a", 0.0613, 0.0984, 0], ["Ac", "4a", 0.0202, 0.6604, 0.0092], ["O", "4a", 0.1323, 0.0677, 0.6536], ["N", "4a", 0.0352, 0.6511, 0.528]], "relaxed_in": "r²SCAN", "starting_structure": "a calculated one from the Open Quantum Materials Database"}, "values": {"sites": {"Mg": {"Vzz_1e21_V_per_m2": -0.97, "asymmetry": 0.99, "isotope": "25Mg", "quadrupole_coupling_size_MHz": 4.65, "highest_NQR_line_MHz": 1.23}, "Ac": {"Vzz_1e21_V_per_m2": -33.6, "asymmetry": 0.33}, "O": {"Vzz_1e21_V_per_m2": -1.46, "asymmetry": 0.41, "isotope": "17O", "quadrupole_coupling_size_MHz": 0.905, "highest_NQR_line_MHz": 0.263}, "N": {"Vzz_1e21_V_per_m2": 0.63, "asymmetry": 0.96, "Vzz_axis": "at 56° to its shortest bond (to Mg)", "isotope": "14N", "quadrupole_coupling_size_MHz": 0.31, "highest_NQR_line_MHz": 0.307}}}, "ground_state": {"method": "r²SCAN", "program": "dft", "energy_above_hull_meV_per_atom": 65, "magnetic_order": "none"}, "notes_on_the_results": {"notes": ["By Löwdin's projections, N's p orbital along the axis of Vzz holds 1.40 electrons, and the two across it 1.42 each on average. These counts move charge from anions to cations, so they compare only between sites with like neighbours, and to about 0.03 electron. In our tests an imbalance of under 0.2 electron followed the gradient poorly.", "Where the asymmetry is near 1, Vzz's sign and axis say little."]}, "run_times": {"this_property": ["r²SCAN single point with electric field gradients (16 atoms, 150 k-points): 21 s on 4 vCPUs (AMD EPYC).", "r²SCAN single point (16 atoms, 150 k-points): 36 s on 4 vCPUs (AMD EPYC).", "Together these used 3.8 vCPU-minutes."]}}